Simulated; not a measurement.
{"material": "amorphous SiO₂/largely crystalline HfO₂ with an oxide layer of 75% B and 25% In", "family": "dipole layers between amorphous silica and largely crystalline hafnia", "design": {"dopant": "B", "codopant": "In", "share": 25}, "added_cations_1e14_per_cm2": {"B": 5.44, "In": 1.81}, "method": "Learned potentials made this structure. NEP89 quenched the two films, and PET-MAD relaxed them, and then, with every mass set to 25 u, melted the middle of the stack at 5000 K, held it at 3200 K for 4.5 ps, cooled it to 1400 K in 9 ps and then to 100 K, and relaxed it. r²SCAN at 500 eV (PAW, Γ point, dipole correction) then relaxed it for up to 12 steps, towards 0.12 eV/Å. Atoms tagged 0 stayed where the potentials put them, and those tagged 2 moved as one body. The undoped stacks' and crystalline oxides' values were calculated beforehand in the DFT code, with the same PAW files. A threshold shift is the vacuum step of a blank, which is the same stack with a layer of HfO₂, less this stack's.", "check_against_measurements": "This method missed its check: for six elements, differences between mean shifts were 0.32 V off, where 0.25 was allowed and predicting no change gives 0.44. That supports a large change's direction, and not its size. The other quantities are unchecked. No measured shift was compared for B. No measured shift was compared for In.", "limits": "There is no silicon channel, gate metal or fixed charge, and the layer was put at the interface by hand. The potentials have no explicit long-range electrostatics. PET-MAD's energies favour large dipoles more than r²SCAN's do, so it probably exaggerates differences between layers. The slab's free faces can set its gap. The melt's height is fixed by an assumed volume for each oxide, which the added thickness mostly repeats.", "note": "This is one small glass. Its step scatters from glass to glass by 0.6 to 1.2 V, depending on the layer, so only the mean of many is a prediction. A state's shares are as the DFT code divides it among the atoms, and another division would give other shares.", "zero_of_the_shifts": "The blank only adds HfO₂ to HfO₂, which should shift nothing, yet its vacuum step lies 0.26 ± 0.05 V from that of the stack with no layer, for an unknown cause. So the zero of these shifts is unsure by about that much, and those from the blank were mostly more negative than the measured ones. This layer's mean shift is negative from the blank and positive from the stack with no layer, so the calculation doesn't show which way it moves a threshold.", "threshold_shift_of_all_cells_V": {"mean": -0.153, "standard_error": 0.076, "cells": 126, "mean_from_the_stack_with_no_layer": 0.111}, "r2SCAN": {"vacuum_step_hafnia_less_silica_eV": -1.746, "slab_gap_eV": 3.596, "highest_filled_state_shares": {"Si": 0.01, "O": 0.93, "Hf": 0.03, "B": 0.02, "In": 0.0}, "lowest_empty_state_shares": {"Si": 0.01, "O": 0.48, "Hf": 0.06, "B": 0.01, "In": 0.45}, "threshold_shift_V": -0.095, "largest_force_left_eV_per_angstrom": 0.252, "dopants": {"B": {"effective_coordination_number": 2.98, "oxygen_bond_angstrom": 1.377, "share_of_its_oxygens_on_Si": 0.41, "share_of_its_oxygens_on_Hf": 0.47}, "In": {"effective_coordination_number": 4.75, "oxygen_bond_angstrom": 2.115, "share_of_its_oxygens_on_Si": 0.11, "share_of_its_oxygens_on_Hf": 0.78}}, "Si_O_Si_bridges": 43, "oxygens_on_one_Si": 10, "O_O_bonds": 0}, "structure_from_the_learned_potentials": {"cell_angstrom": [10.5, 10.5, 29.0], "elements": "Si O O O O Si Si O O O Si O Si O O Si Si O Si Si O O O O O O O Si O O Si O O O O O O O Si O Si Si O O Si O Si O O O O Si O O O O Si O O O Si O O Si O O Si O O Si Si Si O O O O Hf O O Hf Hf O O O O O Hf O O O O O Hf O O O Hf O O O O O O Hf O O Hf Hf Hf O O O O O Hf O O Hf Hf Hf O O Hf O O Hf O O O O Hf Hf O O Hf O Hf O Hf Hf O Hf Hf O B O O B B In O O O O O O In B O B O O O B", "tags": "11111010010010001101010101001101001111001001101010010010000111100101101111211121121112111212112221221111212212122111111222222121212211222212222211111111111111111111", "positions_angstrom": [[8.043, 2.953, 14.024], [6.89, 7.601, 13.132], [0.677, 9.347, 11.956], [8.458, 9.615, 12.387], [8.4, 4.42, 13.384], [1.683, 9.349, 6.007], [9.211, 6.749, 9.751], [3.358, 4.165, 8.603], [4.925, 0.256, 5.764], [8.312, 7.744, 10.675], [9.61, 0.079, 6.191], [5.833, 0.377, 8.231], [3.247, 2.117, 11.615], [0.012, 7.313, 8.883], [5.95, 8.423, 5.435], [5.747, 9.278, 8.501], [8.863, 1.952, 10.002], [2.645, 3.29, 12.553], [7.364, 8.308, 6.279], [5.388, 1.624, 13.519], [2.105, 6.207, 7.85], [0.379, 3.708, 12.367], [8.967, 1.576, 6.013], [0.752, 0.152, 15.698], [4.511, 8.769, 7.556], [5.237, 8.749, 9.976], [7.072, 8.589, 7.862], [4.584, 9.181, 5.962], [8.642, 1.705, 13.139], [2.065, 0.96, 11.934], [1.116, 0.447, 8.312], [4.775, 1.966, 12.051], [8.209, 4.13, 6.703], [3.106, 8.949, 5.284], [8.273, 6.185, 15.284], [3.742, 6.487, 9.858], [7.635, 1.29, 10.859], [4.954, 8.568, 14.616], [8.014, 2.541, 6.935], [8.266, 6.064, 8.604], [8.224, 8.009, 12.301], [0.682, 6.831, 7.478], [0.907, 7.991, 6.4], [10.064, 0.948, 10.552], [5.358, 7.354, 13.611], [1.533, 2.036, 8.297], [7.776, 0.577, 12.346], [8.243, 2.182, 8.507], [1.526, 4.854, 10.167], [2.145, 10.183, 7.319], [6.48, 2.259, 6.527], [0.875, 0.17, 11.063], [10.131, 0.107, 7.749], [10.202, 5.732, 6.823], [6.413, 2.772, 14.087], [7.892, 6.78, 6.11], [8.597, 5.654, 7.054], [3.987, 2.076, 7.337], [8.492, 9.428, 5.872], [9.772, 5.733, 10.87], [0.146, 4.388, 10.907], [2.711, 8.482, 11.153], [6.371, 0.372, 13.128], [5.31, 1.259, 6.968], [0.48, 10.253, 5.313], [3.39, 2.081, 10.024], [3.064, 2.584, 8.535], [1.538, 10.255, 9.674], [4.657, 7.294, 12.168], [2.675, 5.5, 9.17], [4.122, 7.79, 10.752], [9.143, 5.735, 13.995], [0.202, 0.284, 20.069], [1.97, 5.443, 18.205], [1.998, 9.391, 21.902], [5.437, 3.005, 17.912], [0.315, 9.643, 18.377], [5.703, 10.355, 18.595], [8.996, 9.391, 21.901], [3.605, 9.521, 18.194], [2.004, 6.935, 19.587], [3.748, 9.065, 23.715], [0.197, 5.627, 20.109], [1.094, 3.041, 17.239], [2.013, 0.41, 18.107], [1.993, 1.418, 21.701], [0.172, 4.371, 18.454], [0.275, 2.862, 19.848], [5.565, 5.619, 18.052], [5.497, 4.139, 21.901], [7.314, 5.723, 20.023], [8.998, 4.143, 21.904], [5.453, 6.845, 19.621], [7.135, 2.598, 19.842], [3.746, 1.372, 23.655], [0.246, 6.624, 23.666], [3.748, 0.004, 22.184], [2.468, 9.157, 13.463], [7.247, 6.623, 23.66], [1.998, 4.143, 21.9], [9.18, 8.514, 17.918], [9.636, 0.824, 17.787], [3.685, 0.364, 20.032], [5.32, 1.757, 19.513], [0.25, 3.813, 23.714], [0.242, 8.133, 19.892], [5.497, 7.919, 23.291], [0.246, 0.006, 22.185], [10.427, 1.904, 16.133], [7.246, 3.813, 23.716], [1.913, 8.367, 18.092], [0.246, 9.067, 23.714], [8.995, 1.419, 21.704], [3.484, 2.885, 19.373], [3.879, 4.464, 17.985], [3.746, 4.744, 16.062], [8.93, 3.301, 18.151], [9.003, 1.726, 19.536], [9.024, 7.098, 19.594], [8.996, 7.919, 23.292], [8.998, 6.67, 21.707], [3.748, 6.623, 23.663], [5.496, 2.667, 23.29], [5.494, 1.418, 21.704], [0.246, 1.373, 23.657], [1.941, 1.659, 19.638], [7.245, 9.064, 23.715], [3.801, 5.556, 20.005], [5.495, 6.666, 21.707], [8.8, 2.792, 15.435], [8.997, 2.668, 23.29], [1.996, 7.92, 23.295], [9.275, 5.87, 18.011], [6.914, 8.337, 19.376], [0.247, 5.258, 22.192], [5.498, 9.389, 21.899], [3.748, 5.257, 22.19], [7.248, 1.372, 23.662], [2.375, 0.296, 14.541], [7.248, 5.255, 22.189], [1.996, 6.67, 21.71], [1.997, 2.668, 23.287], [7.248, 0.006, 22.188], [3.747, 3.814, 23.715], [1.227, 6.224, 14.874], [9.324, 7.072, 13.051], [9.627, 3.364, 10.172], [6.744, 9.708, 19.259], [4.425, 8.804, 15.846], [7.144, 4.243, 18.369], [4.744, 8.226, 17.037], [1.182, 2.297, 14.222], [2.519, 5.991, 14.454], [3.464, 9.817, 16.043], [0.199, 5.382, 14.438], [3.847, 8.087, 19.66], [9.54, 7.25, 16.374], [1.375, 3.115, 13.119], [4.114, 1.3, 14.427], [3.726, 5.575, 14.982], [0.936, 7.272, 15.677], [7.564, 0.042, 19.986], [4.917, 6.003, 14.409], [1.989, 8.91, 12.231]]}, "structure_after_r2SCAN": {"cell_angstrom": [10.5, 10.5, 29.0], "elements": "Si O O O O Si Si O O O Si O Si O O Si Si O Si Si O O O O O O O Si O O Si O O O O O O O Si O Si Si O O Si O Si O O O O Si O O O O Si O O O Si O O Si O O Si O O Si Si Si O O O O Hf O O Hf Hf O O O O O Hf O O O O O Hf O O O Hf O O O O O O Hf O O Hf Hf Hf O O O O O Hf O O Hf Hf Hf O O Hf O O Hf O O O O Hf Hf O O Hf O Hf O Hf Hf O Hf Hf O B O O B B In O O O O O O In B O B O O O B", "tags": "11111010010010001101010101001101001111001001101010010010000111100101101111211121121112111212112221221111212212122111111222222121212211222212222211111111111111111111", "positions_angstrom": [[8.29, 3.273, 13.965], [7.126, 7.667, 13.023], [0.834, 9.595, 12.114], [8.555, 9.823, 12.425], [8.637, 4.763, 13.37], [1.683, 9.349, 6.007], [9.212, 6.792, 9.735], [3.358, 4.165, 8.603], [4.925, 0.256, 5.764], [8.458, 7.924, 10.635], [9.61, 0.079, 6.191], [5.833, 0.377, 8.231], [3.401, 2.28, 11.543], [0.012, 7.313, 8.883], [5.95, 8.423, 5.435], [5.747, 9.278, 8.501], [8.909, 2.029, 9.985], [2.763, 3.517, 12.365], [7.364, 8.308, 6.279], [5.593, 2.02, 13.471], [2.105, 6.207, 7.85], [0.444, 3.755, 12.295], [8.967, 1.576, 6.013], [1.271, 0.668, 15.959], [4.511, 8.769, 7.556], [5.243, 8.767, 9.971], [7.072, 8.589, 7.862], [4.584, 9.181, 5.962], [8.806, 1.954, 13.122], [2.21, 1.153, 11.886], [1.116, 0.447, 8.312], [4.94, 2.227, 11.993], [8.209, 4.13, 6.703], [3.106, 8.949, 5.284], [8.787, 6.531, 15.349], [3.672, 6.525, 9.943], [7.7, 1.423, 10.895], [5.32, 8.572, 14.671], [8.014, 2.541, 6.935], [8.266, 6.064, 8.604], [8.431, 8.212, 12.252], [0.682, 6.831, 7.478], [0.907, 7.991, 6.4], [10.149, 1.094, 10.587], [5.623, 7.44, 13.549], [1.533, 2.036, 8.297], [7.905, 0.801, 12.402], [8.243, 2.182, 8.507], [1.485, 4.89, 10.108], [2.145, 10.183, 7.319], [6.48, 2.259, 6.527], [0.982, 0.336, 11.097], [10.131, 0.107, 7.749], [10.202, 5.732, 6.823], [6.654, 3.153, 13.968], [7.892, 6.78, 6.11], [8.597, 5.654, 7.054], [3.987, 2.076, 7.337], [8.492, 9.428, 5.872], [9.741, 5.803, 10.901], [0.128, 4.462, 10.872], [2.794, 8.612, 11.281], [6.508, 0.681, 13.223], [5.31, 1.259, 6.968], [0.48, 10.253, 5.313], [3.536, 2.066, 9.968], [3.064, 2.584, 8.535], [1.535, 10.286, 9.699], [4.794, 7.436, 12.181], [2.675, 5.5, 9.17], [4.138, 7.844, 10.79], [9.473, 6.029, 13.961], [1.096, 1.256, 19.875], [2.874, 6.254, 18.096], [2.864, 10.409, 21.719], [6.399, 3.872, 17.778], [1.126, 10.521, 18.123], [6.53, 11.24, 18.319], [9.862, 10.409, 21.717], [4.455, 10.397, 18.106], [2.83, 7.832, 19.405], [4.614, 10.082, 23.531], [1.025, 6.583, 19.869], [1.66, 3.925, 16.766], [2.894, 1.296, 17.923], [2.86, 2.436, 21.517], [1.051, 5.272, 18.107], [1.212, 3.824, 19.524], [6.429, 6.49, 17.842], [6.363, 5.157, 21.717], [8.126, 6.723, 19.855], [9.864, 5.161, 21.721], [6.303, 7.809, 19.356], [8.081, 3.654, 19.704], [4.613, 2.39, 23.472], [1.112, 7.642, 23.482], [4.615, 1.022, 22.001], [2.709, 9.488, 13.548], [8.114, 7.641, 23.477], [2.864, 5.16, 21.716], [10.076, 9.239, 17.626], [10.256, 1.582, 17.745], [4.576, 1.28, 19.861], [6.327, 2.645, 19.336], [1.116, 4.831, 23.53], [1.049, 9.094, 19.702], [6.363, 8.936, 23.107], [1.112, 1.024, 22.002], [10.866, 2.635, 16.054], [8.112, 4.831, 23.532], [2.758, 9.22, 17.927], [1.112, 10.084, 23.53], [9.861, 2.437, 21.52], [4.417, 3.76, 19.259], [4.79, 5.278, 17.939], [4.298, 5.007, 16.096], [9.802, 4.08, 17.811], [9.887, 2.707, 19.38], [9.889, 7.981, 19.415], [9.862, 8.937, 23.108], [9.864, 7.688, 21.523], [4.615, 7.64, 23.479], [6.363, 3.685, 23.107], [6.361, 2.436, 21.521], [1.113, 2.39, 23.474], [2.84, 2.535, 19.468], [8.111, 10.082, 23.532], [4.695, 6.518, 19.827], [6.361, 7.684, 21.524], [9.078, 3.151, 15.358], [9.863, 3.685, 23.106], [2.862, 8.938, 23.111], [9.937, 6.622, 17.891], [7.805, 9.321, 19.202], [1.114, 6.276, 22.008], [6.364, 10.407, 21.715], [4.614, 6.274, 22.006], [8.114, 2.389, 23.478], [2.764, 0.628, 14.642], [8.114, 6.272, 22.005], [2.862, 7.688, 21.526], [2.863, 3.685, 23.103], [8.114, 1.023, 22.004], [4.613, 4.831, 23.531], [1.64, 6.245, 14.789], [9.603, 7.388, 13.033], [9.61, 3.47, 10.11], [7.557, 10.658, 19.051], [5.058, 9.176, 15.852], [8.092, 5.209, 18.1], [5.596, 8.931, 17.095], [1.431, 2.555, 14.151], [2.891, 5.878, 14.372], [4.144, 10.24, 15.915], [0.541, 5.594, 14.217], [4.656, 9.036, 19.587], [10.065, 7.872, 16.142], [1.537, 3.303, 12.991], [4.316, 1.845, 14.411], [4.139, 5.636, 14.912], [1.458, 7.23, 15.716], [8.235, 1.11, 19.811], [5.283, 6.031, 14.248], [2.158, 9.163, 12.356]]}, "run_times": ["melt and quench of 2 cells with the learned potential PET-MAD, 64 runs (164 atoms): 2,029 to 5,369 s each on 4 vCPUs (AMD EPYC, Intel Xeon).", "r²SCAN relaxation, 127 runs (164 atoms): 110 to 740 s each on 16 vCPUs (AMD EPYC, Intel Xeon).", "HSE06 single point, 4 runs (164 atoms): 589 to 679 s each on 16 vCPUs (AMD EPYC)."]}